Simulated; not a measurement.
{"formula": "K2AgNbO4", "space_group": "I-4", "property": "refractive index and optical absorption", "method": {"name": "r²SCAN by independent particles, moved to HSE06's gap, without excitons, local fields, phonons or spin–orbit coupling", "program": "dft", "known_error": "In our tests on 54 crystals with direct gaps over 1.2 eV, it missed the refractive index measured below the gap by 3% on average, while Abbe numbers were about a quarter too high, and absorption near the edge was often only half the measured."}, "notes": ["The onsets share the error of HSE06's gap. In our tests on 25 oxides of early transition metals to which it gave 2 to 4 eV, HSE06 missed the measured gap, mostly an edge of absorption, by 0.4 eV on average, and was usually too wide.", "The remaining notes are on the crystal's structure and ground state.", "r²SCAN puts Cu's and Ag's filled d levels too high, so such a compound's gap is typically 0.8 to 1.5 eV too narrow, and can close."], "values": {"refractive_index_at_long_wavelengths": 1.8, "electronic_permittivity": 3.26, "refractive_index_at_589_nm": 1.84, "refractive_index_at_589_nm_by_polarisation": {"across c": 1.84, "along c": 1.83}, "birefringence_at_long_wavelengths": 0.017, "birefringence_at_589_nm": 0.019, "abbe_number": 33, "onset_of_direct_absorption_at_1_per_μm_eV": 4.63, "onset_above_band_gap_eV": 1.1, "onset_of_direct_absorption_at_10_per_μm_eV": 4.93, "direct_absorption_at_589_nm_per_μm": 0, "efficiency_of_an_ideal_solar_cell_0.5_μm_thick_by_direct_absorption_percent": 0.0}, "structure": {"cell": {"a": 6.291, "c": 7.254}, "sites": [["K", "2a", 0, 0, 0], ["K", "2c", 0, 0.5, 0.25], ["Ag", "2b", 0, 0, 0.5], ["Nb", "2d", 0, 0.5, 0.75], ["O", "8g", 0.1541, 0.3129, 0.6036]], "relaxed_in": "r²SCAN", "starting_structure": "a calculated one from the Alexandria database"}, "ground_state": {"method": "r²SCAN", "program": "dft", "energy_above_hull_meV_per_atom": 76, "magnetic_order": "none"}, "notes_on_the_results": {"notes": ["Every transition is moved up by 1.19 eV, which makes the least direct gap 4.59 eV, as in HSE06. The band gap in HSE06 is 3.53 eV, and without phonons nothing is absorbed between the two.", "The transition across r²SCAN's least direct gap, at Γ, is forbidden or nearly so: its Kane energy 2|p|²/m is under 0.01 eV. The first transition at that point whose mean Kane energy is 1 eV or more lies 2.36 eV higher.", "The polarisations' onsets lie close together: their spread, from where one reaches 1 per μm to where all do, is 0.07 eV.", "Up to 12 eV, the mean ε₂, smoothed by 0.1 eV, has 6 peaks, of which the lowest in energy and the most prominent are 0.95 at 5.1 eV, 3.7 at 7.1 eV, 4.4 at 8.0 eV and 4.7 at 8.6 eV."]}, "run_times": {"this_property": ["HSE06 single point with band energies (8 atoms, 4×4×4 k-mesh, bands at 1 k-point): 19 s on 16 vCPUs (Intel Xeon).", "r²SCAN single point with independent-particle optics (8 atoms, 5×5×5 k-mesh, 72 bands, k·p interpolation between the k-points): 35 s on 4 vCPUs (Intel Xeon).", "r²SCAN single point with independent-particle optics (8 atoms, 5×5×5 k-mesh, 1 k-point for the optics, 20 empty bands): 12 s on 4 vCPUs (Intel Xeon).", "Together these used 8.2 vCPU-minutes."]}}